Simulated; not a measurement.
{"material": "amorphous CaSnO₃ on 4H-SiC", "family": "amorphous insulators on GaN and silicon carbide", "design": {"channel": "4H-SiC", "host": "Sn", "guest": "Ca", "share": 0.5, "nitrogen": 0}, "what": "one cell of amorphous CaSnO₃", "formula": "Ca22Sn22O66", "method": "Quenched from the melt with the learned potential PET-MAD, which also gave the vibrations, and relaxed with its cell in r²SCAN (our DFT code). The gap with vibrations is from one snapshot, so its difference from the gap at rest is noisy. A gap is at Γ. It passes over one filled level for every 20 anions, and up to as many empty ones that are spread over fewer than ten atoms. The optical permittivity is from r²SCAN in VASP.", "check_against_measurements": {"summary": "Barriers for holes were compared with 18 photoemission values from three groups, mostly of simple oxides on GaN. A change of insulator within one group's values was 0.63 eV off, against 1.03 eV for predicting no change, but among the metal oxides alone it was hardly better than predicting no change. Barriers for electrons failed the same check (1.6 eV off, no better than no change), and oxynitrides, the interface's own dipole and the other properties are unchecked.", "properties": {"barrier for holes": {"bar": "missed, with an error in a change of 0.63 eV, where 0.5 was allowed and predicting no change gives 1.03", "least_change_taken_as_resolved": "0.65 eV"}}, "failed": {"barrier for electrons": "an error in a change of 1.63 eV, against a bar of 0.50 and 1.60 for predicting no change"}}, "known_limit": "Against 12 measured cases on GaN and SiC, ten of this method's conduction edges were within about 0.8 eV, as often high as low. MgO's was about 3 eV too low, and that of an oxide of Al and Ti 1.5 eV too high. So a change in the barrier for electrons between insulators was no better than predicting none.", "caveats": ["By our own rule, a cell is partly crystallised if its cations' strongest Bragg peak is over half a perfect crystal's. Glassy ones have 0.15 to 0.4 of it, and some lie between.", "The hybrid's gaps of these glasses can miss those of real films by about 2 eV either way. Silica's is 9.9 eV against a measured 8.9 (Afanas'ev and Stesmans, 2000), and MgO's barriers on GaN are 2.3 eV for holes and 0.1 for electrons, against a measured 1.2 and 2.8 (Supardan and colleagues, 2019)."], "quench_ps": 13.8, "partly_crystallised": false, "density_g_cm3": 4.611, "optical_permittivity_zz": 3.525, "gap_ev": {"r2scan": 2.353, "hse06": 3.361, "dielectric_dependent_pbe0": 4.407, "dielectric_dependent_pbe0_with_vibrations": 4.02}, "cations": {"Ca": {"anions_around": 5.727, "median_bond_angstrom": 2.374}, "Sn": {"anions_around": 5.364, "median_bond_angstrom": 2.051}}, "largest_force_left_ev_angstrom": 0.044, "structure_from_learned_potential": {"lattice_angstrom": [[12.061, 0.0, 0.0], [0.0, 12.061, 0.0], [0.0, 0.0, 12.061]], "sites_fractional": [["O", 0.4294, 0.7498, 0.315], ["Ca", 0.3959, 0.8109, 0.1414], ["O", 0.5521, 0.5791, 0.4637], ["O", 0.3868, 0.8552, 0.9586], ["Ca", 0.8292, 0.2984, 0.1288], ["O", 0.2581, 0.9999, 0.8363], ["Ca", 0.6639, 0.0159, 0.8959], ["O", 0.2098, 0.5303, 0.7289], ["O", 0.6998, 0.0404, 0.0833], ["Sn", 0.0212, 0.536, 0.2257], ["O", 0.0322, 0.0363, 0.9133], ["Sn", 0.3458, 0.0115, 0.9845], ["O", 0.9757, 0.1693, 0.1243], ["Sn", 0.5223, 0.1877, 0.3898], ["O", 0.8238, 0.9234, 0.9038], ["O", 0.0714, 0.6119, 0.0874], ["O", 0.0047, 0.1282, 0.7108], ["Sn", 0.5262, 0.385, 0.1091], ["Ca", 0.2783, 0.4105, 0.8696], ["O", 0.4293, 0.4694, 0.2199], ["O", 0.6114, 0.221, 0.7829], ["Ca", 0.7885, 0.1273, 0.3885], ["Ca", 0.2395, 0.7376, 0.3902], ["O", 0.4577, 0.4151, 0.6572], ["Sn", 0.8869, 0.326, 0.6142], ["O", 0.6168, 0.079, 0.3063], ["O", 0.0028, 0.3919, 0.1368], ["O", 0.5597, 0.5247, 0.0153], ["Ca", 0.3937, 0.8347, 0.7625], ["Sn", 0.5608, 0.0893, 0.1482], ["O", 0.8714, 0.5742, 0.2854], ["O", 0.5065, 0.2398, 0.1975], ["Sn", 0.6022, 0.0, 0.6189], ["O", 0.4096, 0.6897, 0.6216], ["O", 0.0061, 0.105, 0.3802], ["Sn", 0.6967, 0.5638, 0.0913], ["O", 0.1902, 0.2506, 0.2375], ["Sn", 0.0196, 0.1222, 0.5447], ["O", 0.8548, 0.7162, 0.6189], ["Ca", 0.6195, 0.3151, 0.608], ["O", 0.0653, 0.804, 0.9778], ["Ca", 0.9988, 0.4708, 0.9408], ["Sn", 0.1086, 0.6609, 0.6986], ["O", 0.8639, 0.817, 0.4018], ["O", 0.8147, 0.4458, 0.5297], ["O", 0.0018, 0.8832, 0.7536], ["O", 0.76, 0.3721, 0.7236], ["Sn", 0.1245, 0.9018, 0.866], ["Ca", 0.897, 0.7559, 0.9045], ["O", 0.8071, 0.6709, 0.0503], ["O", 0.3634, 0.2353, 0.8012], ["O", 0.4915, 0.0943, 0.9706], ["O", 0.9837, 0.3885, 0.7339], ["Ca", 0.2502, 0.056, 0.2324], ["Sn", 0.084, 0.774, 0.139], ["O", 0.8275, 0.284, 0.3121], ["O", 0.4198, 0.9965, 0.1476], ["O", 0.1246, 0.7332, 0.5463], ["O", 0.2195, 0.8582, 0.1795], ["O", 0.9519, 0.8705, 0.1762], ["O", 0.2292, 0.1123, 0.0465], ["O", 0.5692, 0.337, 0.4247], ["Sn", 0.4886, 0.5945, 0.3098], ["Ca", 0.8979, 0.015, 0.0561], ["O", 0.7774, 0.9816, 0.6776], ["O", 0.8243, 0.4074, 0.9623], ["Ca", 0.1329, 0.9009, 0.6098], ["Sn", 0.1201, 0.4176, 0.6265], ["Ca", 0.0133, 0.286, 0.3279], ["O", 0.3771, 0.1127, 0.3566], ["O", 0.0281, 0.5474, 0.5905], ["O", 0.6302, 0.6467, 0.2277], ["O", 0.0758, 0.7022, 0.2958], ["O", 0.1355, 0.3269, 0.9504], ["O", 0.4372, 0.9416, 0.5615], ["Ca", 0.149, 0.1671, 0.8317], ["Sn", 0.3212, 0.0411, 0.496], ["Ca", 0.7351, 0.4366, 0.362], ["Sn", 0.7477, 0.2952, 0.869], ["O", 0.8531, 0.1797, 0.5545], ["O", 0.4099, 0.3486, 0.9919], ["O", 0.189, 0.0908, 0.5848], ["Sn", 0.3428, 0.2901, 0.643], ["O", 0.2033, 0.7895, 0.7625], ["O", 0.9916, 0.6233, 0.8124], ["O", 0.3394, 0.5675, 0.4039], ["O", 0.9711, 0.9561, 0.5387], ["O", 0.6253, 0.1328, 0.5247], ["Ca", 0.9612, 0.6494, 0.4535], ["Ca", 0.514, 0.7788, 0.4881], ["Ca", 0.8576, 0.5515, 0.6909], ["Sn", 0.9036, 0.022, 0.7921], ["O", 0.0405, 0.2991, 0.5279], ["O", 0.6283, 0.282, 0.9958], ["O", 0.2204, 0.9303, 0.4202], ["O", 0.4149, 0.1784, 0.5538], ["O", 0.2729, 0.4032, 0.5336], ["O", 0.8168, 0.1464, 0.8794], ["Ca", 0.0187, 0.9174, 0.3542], ["Ca", 0.2734, 0.4002, 0.3316], ["O", 0.101, 0.4624, 0.3451], ["O", 0.664, 0.8794, 0.5216], ["Ca", 0.8086, 0.7516, 0.2372], ["Sn", 0.1135, 0.2499, 0.0933], ["Sn", 0.4945, 0.2421, 0.8962], ["Sn", 0.406, 0.5404, 0.5559], ["O", 0.5476, 0.9511, 0.7623], ["Sn", 0.829, 0.8635, 0.5598], ["O", 0.6821, 0.4211, 0.176], ["O", 0.1976, 0.306, 0.718]]}, "structure_after_r2scan": {"lattice_angstrom": [[11.846, -0.055, 0.258], [-0.055, 11.626, -0.237], [0.258, -0.237, 11.906]], "sites_fractional": [["O", 0.4537, 0.7288, 0.3046], ["Ca", 0.4408, 0.7068, 0.1081], ["O", 0.5501, 0.6066, 0.4998], ["O", 0.4619, 0.8355, 0.9586], ["Ca", 0.7932, 0.2308, 0.1122], ["O", 0.2745, 0.985, 0.876], ["Ca", 0.6307, 0.9432, 0.9415], ["O", 0.2373, 0.5629, 0.667], ["O", 0.69, 0.0193, 0.1192], ["Sn", 0.0178, 0.4864, 0.1753], ["O", 0.0439, 0.063, 0.9277], ["Sn", 0.3409, 0.9424, 0.0313], ["O", 0.9561, 0.1266, 0.1479], ["Sn", 0.5266, 0.2281, 0.3927], ["O", 0.8187, 0.9507, 0.9163], ["O", 0.0993, 0.5855, 0.0689], ["O", 0.0098, 0.1465, 0.713], ["Sn", 0.5215, 0.3734, 0.1047], ["Ca", 0.2765, 0.3998, 0.9228], ["O", 0.4198, 0.4625, 0.2194], ["O", 0.6016, 0.2324, 0.7552], ["Ca", 0.7582, 0.095, 0.3927], ["Ca", 0.2765, 0.7472, 0.3947], ["O", 0.4479, 0.4618, 0.6714], ["Sn", 0.8682, 0.329, 0.5816], ["O", 0.5705, 0.0626, 0.3442], ["O", 0.9489, 0.3596, 0.0931], ["O", 0.54, 0.5367, 0.0278], ["Ca", 0.4036, 0.8744, 0.7604], ["Sn", 0.5376, 0.0632, 0.1783], ["O", 0.8906, 0.5691, 0.2527], ["O", 0.5317, 0.2348, 0.2099], ["Sn", 0.6166, 0.079, 0.6429], ["O", 0.3927, 0.7605, 0.5978], ["O", 0.0658, 0.0826, 0.3832], ["Sn", 0.7038, 0.5535, 0.0617], ["O", 0.1719, 0.2387, 0.2087], ["Sn", 0.0289, 0.1253, 0.5448], ["O", 0.8027, 0.753, 0.694], ["Ca", 0.6163, 0.4251, 0.5734], ["O", 0.0312, 0.8181, 0.9907], ["Ca", 0.9761, 0.3833, 0.9021], ["Sn", 0.1125, 0.6765, 0.6785], ["O", 0.8602, 0.7844, 0.4353], ["O", 0.8112, 0.4599, 0.501], ["O", 0.0029, 0.9088, 0.7658], ["O", 0.7474, 0.3929, 0.6995], ["Sn", 0.1205, 0.9056, 0.882], ["Ca", 0.8785, 0.7645, 0.8751], ["O", 0.7685, 0.7072, 0.0463], ["O", 0.3601, 0.2311, 0.7986], ["O", 0.4713, 0.0712, 0.0138], ["O", 0.9656, 0.389, 0.7091], ["Ca", 0.2368, 0.0657, 0.2755], ["Sn", 0.0997, 0.753, 0.1287], ["O", 0.8028, 0.2517, 0.3012], ["O", 0.4034, 0.959, 0.1895], ["O", 0.1194, 0.7518, 0.5282], ["O", 0.2598, 0.7885, 0.0741], ["O", 0.9583, 0.835, 0.2028], ["O", 0.1959, 0.0219, 0.0927], ["O", 0.5615, 0.3954, 0.3948], ["Sn", 0.501, 0.5653, 0.3369], ["Ca", 0.8926, 0.9595, 0.0844], ["O", 0.774, 0.0216, 0.7015], ["O", 0.782, 0.4695, 0.9198], ["Ca", 0.1487, 0.9162, 0.6129], ["Sn", 0.116, 0.4145, 0.6168], ["Ca", 0.9969, 0.2488, 0.3078], ["O", 0.3607, 0.1779, 0.3706], ["O", 0.0312, 0.5517, 0.5759], ["O", 0.6497, 0.6006, 0.2479], ["O", 0.1286, 0.7253, 0.2892], ["O", 0.1374, 0.2826, 0.9577], ["O", 0.4645, 0.9916, 0.5874], ["Ca", 0.1753, 0.1619, 0.8029], ["Sn", 0.3456, 0.0772, 0.5095], ["Ca", 0.7517, 0.4366, 0.3185], ["Sn", 0.7218, 0.3197, 0.847], ["O", 0.8625, 0.1667, 0.5328], ["O", 0.4106, 0.3101, 0.9983], ["O", 0.2051, 0.1095, 0.6064], ["Sn", 0.347, 0.3235, 0.6593], ["O", 0.204, 0.8032, 0.7606], ["O", 0.9995, 0.6345, 0.7949], ["O", 0.34, 0.5568, 0.4237], ["O", 0.9725, 0.9567, 0.5497], ["O", 0.6456, 0.2011, 0.5174], ["Ca", 0.0012, 0.6172, 0.4104], ["Ca", 0.5275, 0.8315, 0.4704], ["Ca", 0.8584, 0.5664, 0.6824], ["Sn", 0.9014, 0.0567, 0.8118], ["O", 0.0343, 0.3011, 0.5084], ["O", 0.6228, 0.2598, 0.975], ["O", 0.2693, 0.9426, 0.436], ["O", 0.4407, 0.2175, 0.5639], ["O", 0.2556, 0.362, 0.528], ["O", 0.8492, 0.2182, 0.8855], ["Ca", 0.0242, 0.8819, 0.375], ["Ca", 0.2652, 0.3771, 0.3306], ["O", 0.0851, 0.4484, 0.3155], ["O", 0.6816, 0.9438, 0.5242], ["Ca", 0.7984, 0.7321, 0.2531], ["Sn", 0.1018, 0.1666, 0.0719], ["Sn", 0.4907, 0.1832, 0.8872], ["Sn", 0.3886, 0.5917, 0.5806], ["O", 0.5396, 0.0259, 0.7957], ["Sn", 0.8225, 0.8747, 0.5852], ["O", 0.6895, 0.4017, 0.1365], ["O", 0.197, 0.3551, 0.7494]]}, "run_times": ["r²SCAN and HSE06 on the channel's crystal in our DFT code (8 atoms): 8 s on 16 vCPUs (Intel Xeon).", "melt, quench and vibrations of the glass with PET-MAD, 6 runs (110 atoms): 1,600 to 2,189 s each on 4 vCPUs (AMD EPYC).", "r²SCAN relaxation of the glass in our DFT code, 6 runs (110 atoms): 118 to 710 s each on 16 vCPUs (AMD EPYC, Intel Xeon).", "levels of the glass in our DFT code, once with HSE06 and twice with dielectric-dependent PBE0, 6 runs (110 atoms): 323 to 599 s each on 16 vCPUs (AMD EPYC).", "melt and quench of the insulator on the channel with PET-MAD, 10 runs (285 atoms): 646 to 2,252 s each on 16 vCPUs (AMD EPYC, Intel Xeon).", "r²SCAN relaxation of the stack in our DFT code, 10 runs (381 atoms): 249 to 651 s each on 16 vCPUs (AMD EPYC, Intel Xeon)."]}